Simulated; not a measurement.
{"formula": "Y3Mg8", "space_group": "R-3m", "property": "optical response and colour of a metal", "method": {"name": "r²SCAN", "program": "dft", "known_error": "In our tests on 21 metals, its reflectance near 633 nm missed the measured one by 4 percentage points in the median, but by 19 to 28 in copper, TiN and AuAl₂, and in an earlier test by 38 in VN."}, "notes": ["The spectrum is that of independent particles, without local fields or spin–orbit coupling. The free electrons' damping isn't calculated, but taken as 0.1 eV. The transitions between bands are smeared by 0.1 eV, and their lifetimes, which would smooth peaks and dips, are left out.", "A reflectance is a flat surface's at normal incidence, and the colour is that of its mirror reflection in daylight. They and ε are means over polarisations. The film is free-standing and has that mean ε, and the sunlight is AM1.5G. The sphere is far smaller than the wavelength, and a value for a range is a mean over photon energy.", "The lowest plasmon is taken as the first energy at which ε₁ rises through zero with an ε₂ under 2, or under 5 if that zero is sharp. The strongest peak of energy loss can lie far higher. Over 8 eV ε₁ often grazes zero, so the plasmon can be many eV wide, and another zero could have counted. Its energy hasn't been tested against measurement."], "structure": {"cell": {"a": 5.191, "c": 35.258}, "sites": [["Y", "3a", 0, 0, 0], ["Y", "6c", 0, 0, 0.4513], ["Mg", "6c", 0, 0, 0.0887], ["Mg", "6c", 0, 0, 0.1761], ["Mg", "6c", 0, 0, 0.2725], ["Mg", "6c", 0, 0, 0.3621]], "relaxed_in": "r²SCAN", "starting_structure": "a calculated one from the Alexandria database"}, "values": {"unscreened_plasma_energy_of_free_electrons_eV": 3.29, "polarisation_of_plasmon_and_onset": "none, as they are those of the mean ε", "lowest_plasmon_eV": 11.34, "interband_onset_eV": null, "reflectance_percent": {"450 nm": 58, "550 nm": 60, "633 nm": 59, "650 nm": 59}, "permittivity_at_633_nm": {"ε1": -5.5, "ε2": 20}, "interband_ε2": {"0.5 eV": 49, "0.75 eV": 39, "1 eV": 42, "1.25 eV": 28, "1.5 eV": 23, "2 eV": 19, "3 eV": 11, "5 eV": 4.1}, "plasmonic_quality_−ε1/ε2_at_633_nm": 0.28, "colour_CIELAB": {"L*": 81, "a*": 0, "b*": 2, "C*": 2}, "sunlight_absorbed_by_an_opaque_piece_percent": 38, "daylight_through_a_10_nm_film_percent": 25, "width_of_hyperbolic_range_eV": 0.0, "absorption_of_a_small_sphere_in_water_um2_per_um3": {"400 to 700 nm": 18, "700 to 1350 nm": 5.4}, "mean_interband_ε2_from_800_to_2500_nm": 35}, "ground_state": {"method": "r²SCAN", "program": "dft", "energy_above_hull_meV_per_atom": 23, "magnetic_order": "none"}, "notes_on_the_results": {"notes": ["The mean ε₁ first rises through zero at 0.73 eV, but with an ε₂ of 40 that is too damped to count as a plasmon. The lowest zero that is sharp, or has little loss, is the plasmon at 11.34 eV.", "The mean ε₂ of the transitions between bands is already over 1 at 0.3 eV, the lowest energy that is looked at, so no onset is given. A clear window, in which it stays under 1 just above the plasmon, is looked for only where the plasmon lies under 5 eV.", "At 633 nm, depending on the polarisation, it reflects 57% across c and 65% along c, a contrast of 8 points.", "The absorption of a small sphere of it in water has no strong, clear peak between 0.5 and 5 eV, but rises to 121 μm² per μm³ by 5 eV. The sphere's plasmon needs ε₁ near −3.5 and a small ε₂."]}, "run_times": {"this_property": ["r²SCAN single point with independent-particle optics (11 atoms, 338 k-points, 91 empty bands): 50 min on 4 vCPUs (AMD EPYC)."]}}